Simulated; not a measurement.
{"formula": "Hf", "space_group": "P6_3/mmc", "property": "surface energy and work function", "of": {"face": "(1 0 -1 0)", "termination": "Hf, with 2 Hf at 0.92 Å beneath it as cut"}, "method": {"name": "r²SCAN on a slab", "program": "dft", "known_error": "In our r²SCAN tests, work functions were 0.2 eV too low on average and up to 0.7 (37 faces of 16 crystals), and five elements' mean surface energies within 21% of measurement; compounds' are untested."}, "notes": ["The surface stress is rough: in our test on one face of a metal, it went from 0.8 to 1.9 N/m with the mesh and the thickness.", "The cut breaks 36.9 Hf–Hf (3.15 to 3.19 Å) bonds per nm², for the two new faces together.", "The slab is bare and stoichiometric. A learned potential (PET-OMat) chose its cut and starting positions, from which r²SCAN relaxed it. A reconstruction may have been missed, and no other thickness was tried.", "The values leave out spin–orbit coupling.", "The remaining notes are on the crystal's structure and ground state.", "A crystal with this formula and space group has been made, but this one began from another, predicted structure, and needn't have the same arrangement of atoms."], "structure": {"cell": {"a": 3.193, "c": 10.196}, "sites": [["Hf", "2a", 0, 0, 0], ["Hf", "2c", "1/3", "2/3", 0.25]], "relaxed_in": "r²SCAN", "starting_structure": "a calculated one from the Alexandria database", "slab": {"atoms": 24, "thickness_A": 16.6, "surface_cell": {"a": 3.19, "b": 10.2, "gamma": 90.0}}}, "values": {"surface_energy_J_per_m2": 1.92, "work_function_eV": 4.06, "tensile_surface_stress_averaged_over_directions_N_per_m": 1.7, "outer_atoms_move_out_from_slab_middle_A": {"Hf": -0.07}}, "measured": ["Measured on Hf (cubic, Im-3m): work function 3.53 eV (high-temperature phase, wire heated in vacuum, thermionic emission).", "Measured on Hf (Im-3m): work function 3.53 eV (above the allotropic transition point).", "Measured on Hf (β, Im-3m): work function 3.53 eV."], "ground_state": {"method": "r²SCAN", "program": "dft", "energy_above_hull_meV_per_atom": 55, "magnetic_order": "none"}, "notes_on_the_results": {"notes": ["Another cut of this face gives 1.98 J/m².", "The remaining notes are on the crystal's structure and ground state.", "Another structure of this formula, a measured one (COD 1539076) in space group P6_3/mmc too but with its atoms arranged differently, lies 55 meV per atom below the crystal."]}, "run_times": {"this_property": ["The learned potential PET-OMat, first guess at the structure, which DFT may not use (4 atoms): 9 s on 4 vCPUs (Intel Xeon).", "The learned potential PET-OMat, screening and relaxations of candidate slabs, 3 runs (at most 112 atoms): from 17 s (1 face) to 1.9 min (14 faces) on 16 vCPUs (Intel Xeon), summing to 2.6 min.", "r²SCAN relaxation in a fixed cell, 4 runs (cell with vacuum): from 15 s (8 atoms, 144 k-points, 4 steps) to 1.8 min (24 atoms, 48 k-points, 6 steps) on 16 vCPUs (Intel Xeon), summing to 4.9 min.", "r²SCAN single point, 3 runs (24 atoms, cell with vacuum): from 34 s (85 k-points) to 1.7 min (102 k-points) on 16 vCPUs, summing to 3.6 min.", "r²SCAN single point, 4 runs: from 12 s (4 atoms, 2,023 k-points) to 81 s (4 atoms, 2,295 k-points) on 4 vCPUs, summing to 3.1 min.", "Together these used 3.2 vCPU-hours.", "These runs were for 4 cuts of its faces together."]}}